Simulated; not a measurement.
{"formula": "C15H19BBr2Fe", "space_group": "P-1", "property": "band gap", "method": {"name": "HSE06, without phonons or spin–orbit coupling, but for the values that name the coupling", "program": "dft", "known_error": ""}, "notes": ["If this gap lies between the filled and the empty d levels of Fe, HSE06 may overstate it, since in pyrite it sets such levels over 1 eV farther apart than GW does (Zhang and Jiang, 2021, Front. Chem. 9, 747972).", "Coordinates of k are in the reciprocal axes of the conventional cell."], "values": {"band_gap_eV": 3.55, "gap_type": "indirect, but nearly direct", "valence_top_at": "zone-boundary point k = (0, 0, 0.5)", "conduction_bottom_at": "zone-boundary point k = (0.5, 0, −0.5)", "least_direct_gap_eV": 3.57, "least_direct_gap_at": "zone-boundary point k = (0.5, 0, −0.5)", "band_gap_with_spin_orbit_eV": 3.53}, "structure": {"cell": {"a": 7.046, "b": 8.55, "c": 12.838, "alpha": 94.2, "beta": 91.65, "gamma": 106.12}, "sites": [["Fe", "2i", 0.0999, 0.1239, 0.2643], ["B", "2i", 0.1393, 0.6341, 0.7472], ["C", "2i", 0.0927, 0.0242, 0.6453], ["C", "2i", 0.0993, 0.8601, 0.6276], ["C", "2i", 0.1424, 0.0759, 0.7535], ["C", "2i", 0.1555, 0.8071, 0.7255], ["C", "2i", 0.179, 0.9434, 0.803], ["C", "2i", 0.2696, 0.2533, 0.0495], ["C", "2i", 0.2719, 0.8981, 0.1101], ["C", "2i", 0.3038, 0.2065, 0.1566], ["C", "2i", 0.3064, 0.0474, 0.1837], ["C", "2i", 0.3497, 0.0571, 0.2941], ["C", "2i", 0.3492, 0.3153, 0.2504], ["C", "2i", 0.3683, 0.9196, 0.3546], ["C", "2i", 0.3752, 0.2224, 0.3354], ["C", "2i", 0.374, 0.4947, 0.2569], ["C", "2i", 0.42, 0.2838, 0.4475], ["H", "2i", 0.0496, 0.0962, 0.5882], ["H", "2i", 0.065, 0.7844, 0.5545], ["H", "2i", 0.1444, 0.1937, 0.7912], ["H", "2i", 0.1583, 0.8922, 0.0492], ["H", "2i", 0.1793, 0.149, -0.0006], ["H", "2i", 0.2183, 0.9421, 0.8847], ["H", "2i", 0.1931, 0.3481, 0.0516], ["H", "2i", 0.2239, 0.7869, 0.1506], ["H", "2i", 0.2612, 0.8048, 0.3255], ["H", "2i", 0.2776, 0.5267, 0.199], ["H", "2i", 0.3455, 0.9423, 0.4374], ["H", "2i", 0.3417, 0.5403, 0.3341], ["H", "2i", 0.368, 0.3908, 0.4663], ["H", "2i", 0.35, 0.1907, 0.4989], ["H", "2i", 0.4074, 0.8947, 0.0713], ["H", "2i", 0.4095, 0.3003, 0.012], ["H", "2i", 0.4204, 0.6817, 0.5333], ["H", "2i", 0.4734, 0.4393, 0.7576], ["H", "2i", 0.516, 0.9029, 0.3482], ["Br", "2i", 0.0891, 0.4616, 0.6352], ["Br", "2i", 0.1699, 0.5698, 0.8865]], "relaxed_in": "r²SCAN+rVV10", "starting_structure": "a measured one from the Crystallography Open Database"}, "ground_state": {"method": "r²SCAN+rVV10", "program": "dft", "energy_above_hull_meV_per_atom": 105, "band_gap_eV": 2.29, "magnetic_order": "none"}, "notes_on_the_results": {"notes": ["The gap with spin–orbit coupling is HSE06's, less the 0.02 eV that the coupling takes from the gap in r²SCAN on this structure.", "The remaining notes are on the crystal's structure and ground state.", "Its volume ends 6% smaller than in the measured structure from which it began. The calculation leaves out thermal and zero-point expansion."]}, "run_times": {"this_property": ["HSE06 single point with band energies (76 atoms, 12 k-points, bands at 6 k-points): 42 s on 32 vCPUs (Intel Xeon).", "r²SCAN single point, 2 runs (76 atoms): 15 s (18 k-points) and 57 s (64 k-points) on 16 vCPUs (Intel Xeon).", "r²SCAN single point with band energies, 2 runs (76 atoms, 18 k-points): 22 s (bands at 64 k-points) and 30 s (bands at 31 k-points) on 16 vCPUs (Intel Xeon).", "r²SCAN+SOC single point with band energies (76 atoms, 18 k-points, with a search for the band edges over many further k-points): 67 s on 16 vCPUs (Intel Xeon).", "Together these used 73 vCPU-minutes.", "Of these, the runs added for a study of the band edges with spin–orbit coupling (methods run: r²SCAN, r²SCAN+SOC) used 51 vCPU-minutes.", "A calculation may also rest on runs that weren't added for it."]}}